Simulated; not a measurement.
{"fragment": "PO", "formula": "PO", "face": "Rh(100)", "about": "Part of a network of reactions for the thermal atomic layer deposition of Rh on itself. The slab was cut from the crystal at rev-vdW-DF2's lattice (a = 3.811 Å), and is 7.6 Å thick, with its lowest 60% of atoms held. In rev-vdW-DF2 its surface energy is 14% above that of the lowest face that was tried, (111). In rev-vdW-DF2's tests of this slab with Cl, CO and an adatom, a finer k-mesh than the energies' moved an energy of adsorption by up to 0.01 eV (0.6%), a wider cell (where the site was the same) by 0.007 eV (0.4%), and more held layers by 0.02 eV (1.1%), where the percentages are of those energies' mean size.", "method": "Plane-wave PAW DFT. rev-vdW-DF2 made the structures and vibrations, from starts that learned potentials proposed, and r²SCAN+rVV10, optB88-vdW and RPBE are single points on those structures. optB88-vdW is close kin to rev-vdW-DF2, so their agreement shows little, and RPBE has no dispersion, so it binds large fragments too weakly. A star marks what is adsorbed. Each fragment is alone in its cell on a clean face, where a film that grows is crowded and rough. Energies are electronic, with no zero-point energy unless they say so. The slab is Rh80, with its lowest 48 atoms held, in a cell of 1.16 nm² by 22.5 Å, with a dipole correction. Its k-mesh is 2×2 shifted for structures and 3×3 for energies, which are extrapolated from a Gaussian smearing of 0.2 eV. Each energy had a search for lower electronic states. rev-vdW-DF2's also tested for a magnet, and the other methods have spin only where it found one. Free molecules and solids were relaxed in rev-vdW-DF2 too, in cells and meshes of their own, and each method has one cutoff for them and the slab. Atoms count as bonded within 1.22 times the sum of their covalent radii plus 0.1 Å, and hollows of different stacking aren't told apart. Wavenumbers are with the slab held still, so by the reduced mass the stretch of a bond to one of its atoms is too low, by up to about half where that atom is much the lighter.", "search": "The learned potential PET-MAD relaxed 40 starts, which were made by docking it at random sites. It then tried 16 changes to the lowest. Another learned potential relaxed 48 more starts. DFT relaxed 2 of the proposed structures.", "known_errors": ["Against 9 binding energies of H, O and small molecules on Ru, Rh and Ir, derived from measurements, the mean absolute error was 0.33 eV (29% of the mean size) in rev-vdW-DF2, 0.49 (43%) in r²SCAN+rVV10, 0.33 (29%) in optB88-vdW and 0.29 (25%) in RPBE. In rev-vdW-DF2, all of them were too strong. RPBE's error is mostly that of NH₃ and two alkanes, which it binds too weakly or not at all. In rev-vdW-DF2, 7 differences between them of over 0.2 eV (0.61 on average) were 25% off, and 100% had the right sign. So rev-vdW-DF2 missed our pass mark (0.2 eV and 25%, with differences under 50% off and 85% right in sign). Trends between faces are barely tested. No measured case had a halogen, a precursor or a large ligand, or was on Mo or a compound.", "No measured case had B, Si, P, a bare cluster or a C–C scission, and the error in an energy of formation grows with each atom.", "A random 75 early fragments were searched again, about three times as hard and from another seed. In rev-vdW-DF2 that found a state over 0.1 eV lower (3% of a mean formation energy) in 6 of them, by at most 0.8 eV. The larger ones among them had had about 50 to 65 starts on PET-MAD, where later ones have 112."], "formation_energy_eV": {"reaction": "H2O(g) + PH3(g) → PO* + 2.5 H2(g)", "rev-vdW-DF2": -2.75, "r²SCAN+rVV10": -2.98, "optB88-vdW": -2.7, "RPBE": -2.17, "range": "0.81 eV, 31% of their mean size (0.28 eV without RPBE)", "signs": "agree"}, "in_rev-vdW-DF2": {"bonded": "P to 4 Rh", "bonds_to_the_slab_Å": {"P2–Rh(s)": [2.35, 2.35, 2.35, 2.35]}, "own_bonds_Å": {"O1–P2": 1.49}, "bader_charge_e": -0.07, "bader_charges_e": {"O1": -1.27, "P2": 1.21}, "work_function_eV": {"clean": 5.37, "with_it": 6.02}, "d_band_centre_of_the_bonded_atoms_when_clean_eV": -1.69, "largest_move_of_a_slab_atom_Å": 0.06, "wavenumbers_cm-1": "130 131 234 235 247 1160", "poses_and_their_eV_above_it_on_the_structures_mesh": [["P to 4 Rh", 0.0], ["O to 2 Rh; P to 4 Rh", 0.57]], "structure_Å": "O1 0.00 0.00 2.90; P2 0.00 0.00 1.41; Rh(s) 1.36 -1.36 0.05; Rh(s) 1.36 1.36 0.05; Rh(s) -1.36 -1.36 0.05; Rh(s) -1.36 1.36 0.05"}, "run_times": ["a search for a fragment's poses with the learned potential PET-MAD (82 atoms): 192 s on 16 vCPUs (AMD EPYC).", "relaxations with a learned potential, and not DFT (82 atoms): 5 s on one shared H100.", "rev-vdW-DF2 relaxation of a slab, 3 runs (80 to 82 atoms): 67 to 146 s each on 16 vCPUs (AMD EPYC, Intel Xeon).", "rev-vdW-DF2 single point on a slab, with a search for lower electronic states, 3 runs (80 to 82 atoms): 26 to 531 s each on 16 vCPUs (AMD EPYC, Intel Xeon).", "r²SCAN+rVV10 single point on a slab, with a search for lower electronic states, 2 runs (80 to 82 atoms): 309 to 410 s each on 16 vCPUs (Intel Xeon).", "optB88-vdW single point on a slab, with a search for lower electronic states, 2 runs (80 to 82 atoms): 98 to 179 s each on 16 vCPUs (Intel Xeon).", "RPBE single point on a slab, with a search for lower electronic states, 2 runs (80 to 82 atoms): 41 to 61 s each on 16 vCPUs (AMD EPYC, Intel Xeon).", "rev-vdW-DF2 force constants of an adsorbate by finite differences in the DFT code (82 atoms): 324 s on 16 vCPUs (AMD EPYC)."]}